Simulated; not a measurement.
{"film": "amorphous InGaZnO₄", "defect": "an oxygen vacancy", "method": "Plane-wave PAW DFT in VASP 6.6.1, with the potentials In_d, Ga_d_GW, Zn, O and H, at 450 eV, in a periodic amorphous cell of about 72 metal atoms, made self-consistent at the one k-point (¼, ¼, ¼). Each run begins with a rough one in PBEsol, which in a charged cell gives a BRMIX warning, as it starts from neutral atoms. Every run is a single point at a structure that r²SCAN relaxed in our DFT code, in a cell that a learned potential had quenched. A defect's structure is a minimum from a search about one site. It needn't be the lowest there, nor its charge the stable one. The cell has one defect for about 100 O, and a uniform background cancels any charge. Its O are matched to the perfect film's by the least movement, which also names any vacant site, and a distance from the defect is from the nearest of that site and its H. r²SCAN and LAK are meta-GGAs, and HSE06 is a screened hybrid. A quadrupole coupling, as NMR sees it, is C_Q = eQV_zz/h, where V_zz is the largest principal value in size of the electric field gradient at the nucleus, with the atoms at rest and no spin. η is that tensor's asymmetry, from 0 to 1, and near 1 the sign of C_Q means little. Q is 2.85783 for ²H, −25.58 for ¹⁷O, 772 for ¹¹⁵In, 107 for ⁷¹Ga and 122 for ⁶⁷Zn, in mb (Pyykkö, Mol. Phys. 116, 1328, 2018), the last good to 8%. The cores are frozen, so their polarisation is left out. The atoms described are any H, any hydroxyl's O, the nearest metal to any H on metal and, where electrons are trapped, the nearby metal or pair of metals whose spheres gain most s electrons in r²SCAN. Beside an H, those must also match the metals that hold the electrons in our DFT code. If that leaves no O or no metal, the most changed one is added, which is that within 4 Å whose 1s level the defect moves most, up or down. In, Ga and Zn count as bonded to O within 2.65, 2.35 and 2.5 Å, and to H within 2.45, 2.2 and 2.25, and H to O within 1.3.", "film's_making": "The film is modelled by 8 cubic, periodic and stoichiometric cells of 168 atoms, with no surface and no hydrogen of their own. A learned potential cooled each from a melt, at 10 K/ps from 1,900 to 700 K, at no pressure. r²SCAN relaxed the cells to zero pressure, though a cube keeps a shear stress of about 1 GPa, and aged them: it put a vacancy (neutral, and +2) or a proton at each O, or a hydride beside each metal atom, relaxed, undid that and relaxed again, and kept any form that was over 0.04 eV lower with no O–O or metal–metal bond. A wider search can still find lower ones. A sputtered or ALD film isn't made so, and its structure may differ.", "known_errors": "Against PySCF's r²SCAN with all electrons in 11 small molecules, the gradients at In, Ga and Zn were on average 10 to 12% too small with the usual potentials, and 2 to 4% with semicore ones, which free the next s and p shells. With either they were about 4% too small at O, and 3% too large at H. In four cells of amorphous InGaZnO₄, semicore potentials raised In's by 10%, Ga's by 9% and Zn's by 4%. No value here is corrected for that. In five defects' cells with the usual potentials, a cutoff of 600 eV or four k-points moved an element's in r²SCAN by under 1% on average. No larger cell was tried, and no second code has repeated a film.", "lab_check": "Against seven measured couplings of Zn, Ga and O in crystalline oxides and hydroxides, r²SCAN's median miss was 20%, which misses our bar of 15%, LAK's 20% and HSE06's 18%. r²SCAN's were 20 to 26% too small at three Ga, 43% at the one Zn, and up to 17% too large at three O. With semicore potentials, which we tried afterwards, its median miss was 18%. We found none at In or H, or in a film.", "series": "Quadrupole couplings: oxygen vacancies in amorphous InGaZnO₄", "cell": {"name": "cell 2, site 100", "atoms_with_no_defect": "In24 Ga24 Zn24 O96", "side_Å": 12.93, "film's_density_g/cm³": 5.84}, "charge": "+2", "metals_about_the_vacant_site_in_the_perfect_film": "InGaZn", "atoms_within_4_Å_of_the_defect_or_described_below,_by_their_numbers_in_this_cell,_xyz_in_Å": "the vacant site: 0.00 0.00 0.00; O 139: -0.62 -1.42 0.90; O 91: 0.63 1.59 0.92; In 7: -1.05 0.53 1.69; Ga 36: 1.74 1.40 -0.51; Zn 69: 1.26 -1.75 1.04; O 143: 2.11 0.04 -1.76; In 1: -2.55 0.78 -1.32; O 166: -0.51 -2.10 -2.09; O 136: -2.86 1.15 0.81; O 123: 1.15 2.57 -1.83; In 3: -1.80 -2.78 -0.61; O 116: -3.20 -1.16 -0.66; O 118: 2.68 -1.20 2.10; O 164: -1.82 2.95 -1.11; O 81: 3.48 1.33 0.23; O 153: 2.05 -3.13 -0.11; Zn 68: -0.86 -2.66 2.53; O 120: -1.56 -0.55 3.41; Ga 46: 1.19 2.65 2.50; O 159: -0.56 1.97 3.25; O 155: -2.07 0.30 -3.27", "nuclei": [{"nucleus": "¹⁷O of atom 139", "is": "the most changed O within 4 Å", "neighbours_(and_how_many_O_each_metal_has)": "Zn at 1.91 Å (4 O), Zn at 2.06 Å (5 O), In at 2.15 Å (5 O), In at 2.35 Å (6 O)", "from_the_defect_Å": 1.79, "in_the_perfect_film": "Zn at 1.95 Å (4 O), Zn at 1.97 Å (4 O), In at 2.14 Å (6 O), In at 2.28 Å (6 O)", "moved_from_there_Å": 1.41, "in_the_perfect_film_in_r²SCAN": {"C_Q_MHz": -2.77, "η": 0.72}, "C_Q_MHz": {"r²SCAN": 2.45, "LAK": 2.27, "HSE06": 2.55}, "η": {"r²SCAN": 0.67, "LAK": 0.64, "HSE06": 0.73}}, {"nucleus": "⁶⁷Zn of atom 69", "is": "the most changed metal within 4 Å", "neighbours": "O at 1.85, 1.91, 1.96 and 2.16 Å; nearest metal Zn at 2.75 Å", "from_the_defect_Å": 2.4, "in_the_perfect_film": "O at 1.93, 1.97, 1.98 and 2.01 Å; nearest metal Ga at 3.05 Å", "moved_from_there_Å": 0.47, "in_the_perfect_film_in_r²SCAN": {"C_Q_MHz": 22.0, "η": 0.23}, "C_Q_MHz": {"r²SCAN": 32.7, "LAK": 33.4, "HSE06": 33.3}, "η": {"r²SCAN": 0.69, "LAK": 0.67, "HSE06": 0.75}}], "other_atoms_within_4_Å": {"columns": "the atom (and its neighbours), its distance from the defect in Å, C_Q in MHz in the perfect film in r²SCAN, the same here in r²SCAN, LAK and HSE06, and η here in r²SCAN", "rows": ["O 91 (InGa2, was In2Ga2) 1.95 2.03 5.09 4.76 5.32 0.23", "In 7 (5 O) 2.06 -189 -76 -75 -79 0.86", "Ga 36 (4 O, was 5 O) 2.29 10.2 26.8 26.7 27.6 0.45", "O 143 (In2Ga) 2.74 3.50 3.03 2.83 3.14 0.58", "In 1 (5 O) 2.98 304 236 233 256 0.76", "O 166 (In2Zn) 3.01 5.32 4.70 4.29 4.97 0.58", "O 136 (In2GaZn) 3.18 -2.51 -2.75 -2.64 -2.87 0.88", "O 123 (In3Ga) 3.36 3.12 3.65 3.52 3.71 0.92", "In 3 (6 O) 3.37 124 -207 -205 -219 0.65", "O 116 (In2Zn) 3.47 4.65 3.25 3.02 3.46 0.43", "O 118 (In2Zn) 3.61 5.15 4.68 4.32 4.91 0.12", "O 164 (In4) 3.64 -2.32 -3.00 -2.90 -3.08 0.77", "O 81 (In2GaZn) 3.74 2.31 -2.20 -2.17 -2.24 0.80", "O 153 (In2GaZn) 3.75 -2.27 -1.92 -1.83 -1.99 0.38", "Zn 68 (5 O, was 4 O) 3.77 43.2 32.7 33.4 33.3 0.88", "O 120 (InGaZn2, was InGaZn) 3.79 4.87 3.68 3.40 3.82 0.66", "Ga 46 (5 O) 3.83 -21.8 -24.0 -24.4 -25.1 0.92", "O 159 (InGa2Zn) 3.84 -2.72 -2.51 -2.38 -2.66 0.46", "O 155 (InGaZn2) 3.88 -2.79 -3.36 -3.18 -3.54 0.29"]}, "run_times": ["r²SCAN ground state, with core levels and field gradients, in VASP, 2 runs (167 to 168 atoms): 600 to 1,333 s each on 16 vCPUs (AMD EPYC, Intel Xeon).", "LAK ground state, with core levels and field gradients, in VASP (167 atoms): 904 s on 16 vCPUs (AMD EPYC).", "HSE06 ground state, with core levels and field gradients, in VASP (167 atoms): 3,245 s on 16 vCPUs (AMD EPYC)."]}